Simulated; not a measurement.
{"formula": "Mo2CrSi", "space_group": "P4_2/mmc", "property": "Bader charges", "method": {"name": "r²SCAN, with Bader's analysis of the density", "program": "our DFT code", "known_error": "In our tests on over 100 crystals, our DFT code's and VASP's mean charges of an element differed by 0.01 e in the median, and by about 0.3 e at most, in perchlorates, where our DFT code's match a calculation with all the electrons."}, "notes": ["A Bader charge is not an oxidation state: in a salt it's usually smaller, and in an alloy it also counts how the atoms share the space.", "Our own script averages the atoms' charges, and gives any maximum of the density on a bond between two like atoms of a non-metal or metalloid to those atoms.", "Electrons between the atoms, as in an electride, count as an atom's unless the density has a maximum there.", "The remaining notes are on the crystal's structure and ground state.", "r²SCAN puts the magnetic metals Cr, Fe and Co too low in energy beside many of their compounds, so one that has been made can seem unstable, most of all where that element is among its competing phases.", "r²SCAN can give a metal moments that are too large, or that the real one lacks, and can choose the wrong order."], "structure": {"cell": {"a": 4.858, "c": 4.728}, "sites": [["Mo", "4j", 0.253, 0, 0], ["Cr", "2f", 0.5, 0.5, 0.25], ["Si", "2c", 0, 0.5, 0]], "relaxed_in": "r²SCAN", "starting_structure": "a calculated one from the Open Quantum Materials Database"}, "values": {"mean_charges_e": {"Mo": 0.13, "Cr": 0.45, "Si": -0.71}, "mean_basin_volumes_Å3": {"Mo": 14.7, "Cr": 11.3, "Si": 15.0}}, "ground_state": {"method": "r²SCAN", "program": "our DFT code", "energy_above_hull_meV_per_atom": 63, "magnetic_order": "antiferromagnetic"}, "run_times": {"this_property": ["Our DFT code, r²SCAN single point with Bader charges (8 atoms, 896 k-points, spin-polarised): 2.9 min on 4 vCPUs (Intel Xeon)."]}}